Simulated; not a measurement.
{"series": "The ions of CuF₂₋ₙ(hfac)ₙ, in the gas", "what_changes": "the number of F ligands that hfac replaces, n", "about": "These values are gathered from the members' own records, and the series may have further members that aren't given here. A pair of members is compared in the methods that have both. The methods disagree on it if two put it in opposite orders, each by more than any stated margin, and it's otherwise too close to tell if one is within that margin. Signs are counted likewise. A percentage is null where the mean size is within the margin. Agreement between methods doesn't show that they're right.", "quantities": [{"quantity": "the vertical ionisation energy, in eV", "methods_and_checks": ["Single points in PySCF, in a triple-zeta basis with diffuse functions (quadruple zeta for CCSD(T)), on ωB97X-D3(BJ) structures, with a shared spin–orbit shift and, unless the value is vertical, zero-point energy. A member may never have been made. The check that follows covers only the members that are marked as within it. On 24 measured vertical ionisation energies of transition metals' compounds (d⁰ and d¹⁰ halides and oxides, metallocenes and two carbonyls), ωB97M-V is off by a mean of 0.22 eV (2.3%), which passes the limit of 5% that was set beforehand, as do its trends."], "members": [{"member": "CuF2", "note": "It's within the check. In r²SCAN-D4, CuF2⁺ at the neutral's structure slid away from the electronic state that it started in.", "ωB97M-V": 13.15, "PBE0-D3(BJ)": 12.77, "r²SCAN-D4": 12.23, "B2GP-PLYP-D3(BJ)": 13.35, "CCSD(T)": 13.43}, {"member": "CuF(hfac)", "ωB97M-V": 10.55, "PBE0-D3(BJ)": 10.48, "r²SCAN-D4": 10.11, "B2GP-PLYP-D3(BJ)": 10.74}, {"member": "Cu(hfac)2", "ωB97M-V": 9.99, "PBE0-D3(BJ)": 9.58, "r²SCAN-D4": 9.23, "B2GP-PLYP-D3(BJ)": 10.16}], "agreement": {"margin": 0.05, "all methods": {"on_each_member's_sign": {"agree": 3, "disagree": 0}, "on_each_pair's_order": {"agree": 3, "disagree": 0}}, "PBE0-D3(BJ) against ωB97M-V": {"on_each_member's_sign": {"agree": 3, "disagree": 0}, "on_each_pair's_order": {"agree": 3, "disagree": 0}, "mean_difference": -0.287, "mean_absolute_difference_as_percent_of_the_mean_size": 2.6, "mean_absolute_difference_in_changes_between_members_as_percent_of_their_mean_size": 10.8}, "r²SCAN-D4 against ωB97M-V": {"on_each_member's_sign": {"agree": 3, "disagree": 0}, "on_each_pair's_order": {"agree": 3, "disagree": 0}, "mean_difference": -0.707, "mean_absolute_difference_as_percent_of_the_mean_size": 6.3, "mean_absolute_difference_in_changes_between_members_as_percent_of_their_mean_size": 15.2}, "B2GP-PLYP-D3(BJ) against ωB97M-V": {"on_each_member's_sign": {"agree": 3, "disagree": 0}, "on_each_pair's_order": {"agree": 3, "disagree": 0}, "mean_difference": 0.187, "mean_absolute_difference_as_percent_of_the_mean_size": 1.7, "mean_absolute_difference_in_changes_between_members_as_percent_of_their_mean_size": 0.9}}}, {"quantity": "the adiabatic ionisation energy, in eV", "methods_and_checks": ["Single points in PySCF, in a triple-zeta basis with diffuse functions (quadruple zeta for CCSD(T)), on ωB97X-D3(BJ) structures, with a shared spin–orbit shift and, unless the value is vertical, zero-point energy. A member may never have been made. Each ion has the lowest form that any start reached. Other isomers weren't searched for, and may lie lower. The check that follows covers only the members that are marked as within it. On 23 measured adiabatic ionisation energies of transition metals' compounds (small oxides, carbonyls, Cp compounds and three monofluorides), ωB97M-V is off by a mean of 0.22 eV (2.9%), which passes the limit of 5% that was set beforehand, as do its trends."], "members": [{"member": "CuF2", "note": "The methods disagree on the spin of CuF2⁺: the singlet is lower in B2GP-PLYP-D3(BJ), by up to 0.05 eV. The relaxed CuF2⁺ is taken as the triplet in every method. In B2GP-PLYP-D3(BJ) the adiabatic ionisation energy is above the vertical one, by up to 0.27 eV in electronic energy, which a method's own lowest structures and states couldn't give. These are single points on ωB97X-D3(BJ)'s, so at least one of the two values is poor there. Its own record has more doubts.", "ωB97M-V": 13.1, "PBE0-D3(BJ)": 12.77, "r²SCAN-D4": 12.24, "B2GP-PLYP-D3(BJ)": 13.6, "CCSD(T)": 13.41}, {"member": "CuF(hfac)", "note": "The singlet of CuF(hfac)⁺ lies too close to its triplet to be sure of its spin.", "ωB97M-V": 10.1, "PBE0-D3(BJ)": 10.1, "r²SCAN-D4": 10.01, "B2GP-PLYP-D3(BJ)": 10.25}, {"member": "Cu(hfac)2", "note": "The singlet of Cu(hfac)2⁺ lies too close to its triplet to be sure of its spin.", "ωB97M-V": 9.52, "PBE0-D3(BJ)": 9.44, "r²SCAN-D4": 9.27, "B2GP-PLYP-D3(BJ)": 9.68}], "agreement": {"margin": 0.05, "all methods": {"on_each_member's_sign": {"agree": 3, "disagree": 0}, "on_each_pair's_order": {"agree": 3, "disagree": 0}}, "PBE0-D3(BJ) against ωB97M-V": {"on_each_member's_sign": {"agree": 3, "disagree": 0}, "on_each_pair's_order": {"agree": 3, "disagree": 0}, "mean_difference": -0.137, "mean_absolute_difference_as_percent_of_the_mean_size": 1.3, "mean_absolute_difference_in_changes_between_members_as_percent_of_their_mean_size": 9.2}, "r²SCAN-D4 against ωB97M-V": {"on_each_member's_sign": {"agree": 3, "disagree": 0}, "on_each_pair's_order": {"agree": 3, "disagree": 0}, "mean_difference": -0.4, "mean_absolute_difference_as_percent_of_the_mean_size": 3.7, "mean_absolute_difference_in_changes_between_members_as_percent_of_their_mean_size": 21.5}, "B2GP-PLYP-D3(BJ) against ωB97M-V": {"on_each_member's_sign": {"agree": 3, "disagree": 0}, "on_each_pair's_order": {"agree": 3, "disagree": 0}, "mean_difference": 0.27, "mean_absolute_difference_as_percent_of_the_mean_size": 2.5, "mean_absolute_difference_in_changes_between_members_as_percent_of_their_mean_size": 9.8}}}, {"quantity": "the adiabatic electron affinity, in eV", "methods_and_checks": ["Single points in PySCF, in a triple-zeta basis with diffuse functions (quadruple zeta for CCSD(T)), on ωB97X-D3(BJ) structures, with a shared spin–orbit shift and, unless the value is vertical, zero-point energy. A member may never have been made. Each ion has the lowest form that any start reached. Other isomers weren't searched for, and may lie lower. The check that follows covers only the members that are marked as within it. On 36 measured adiabatic electron affinities of transition metals' compounds (mostly oxides and carbonyls, with only two halides), ωB97M-V is off by a mean of 0.20 eV (9.8%), which passes the limit of 12% that was set beforehand, as do its trends."], "members": [{"member": "CuF2", "ωB97M-V": 3.34, "PBE0-D3(BJ)": 3.2, "r²SCAN-D4": 3.32, "B2GP-PLYP-D3(BJ)": 3.9, "CCSD(T)": 3.42}, {"member": "CuF(hfac)", "ωB97M-V": 3.12, "PBE0-D3(BJ)": 2.94, "r²SCAN-D4": 2.91, "B2GP-PLYP-D3(BJ)": 3.7}, {"member": "Cu(hfac)2", "ωB97M-V": 2.96, "PBE0-D3(BJ)": 2.8, "r²SCAN-D4": 2.72, "B2GP-PLYP-D3(BJ)": 3.48}], "agreement": {"margin": 0.05, "all methods": {"on_each_member's_sign": {"agree": 3, "disagree": 0}, "on_each_pair's_order": {"agree": 3, "disagree": 0}}, "PBE0-D3(BJ) against ωB97M-V": {"on_each_member's_sign": {"agree": 3, "disagree": 0}, "on_each_pair's_order": {"agree": 3, "disagree": 0}, "mean_difference": -0.16, "mean_absolute_difference_as_percent_of_the_mean_size": 5.1, "mean_absolute_difference_in_changes_between_members_as_percent_of_their_mean_size": 10.5}, "r²SCAN-D4 against ωB97M-V": {"on_each_member's_sign": {"agree": 3, "disagree": 0}, "on_each_pair's_order": {"agree": 3, "disagree": 0}, "mean_difference": -0.157, "mean_absolute_difference_as_percent_of_the_mean_size": 5.0, "mean_absolute_difference_in_changes_between_members_as_percent_of_their_mean_size": 57.9}, "B2GP-PLYP-D3(BJ) against ωB97M-V": {"on_each_member's_sign": {"agree": 3, "disagree": 0}, "on_each_pair's_order": {"agree": 3, "disagree": 0}, "mean_difference": 0.553, "mean_absolute_difference_as_percent_of_the_mean_size": 17.6, "mean_absolute_difference_in_changes_between_members_as_percent_of_their_mean_size": 15.8}}}, {"quantity": "the peak of the total cross section for ionisation by electrons, in Å²", "methods_and_checks": ["The binary-encounter-Bethe (BEB) model, on PySCF's Hartree–Fock orbitals with its threshold moved to DFT's ionisation energy, or on G₀W₀'s levels from ωB97X-D3(BJ). Both have core potentials beyond Ne. On 1 measured peak cross section of a transition metal's compound, BEB on Hartree–Fock's levels is off by 0.30 Å² (2.0%), but that is too few to judge."], "members": [{"member": "CuF2", "BEB on Hartree–Fock's levels": 4.93, "BEB on G₀W₀'s levels": 5.67}, {"member": "CuF(hfac)", "BEB on Hartree–Fock's levels": 17.5, "BEB on G₀W₀'s levels": 21.3}, {"member": "Cu(hfac)2", "BEB on Hartree–Fock's levels": 31.2, "BEB on G₀W₀'s levels": 38.2}], "agreement": {"BEB on G₀W₀'s levels against BEB on Hartree–Fock's levels": {"on_each_member's_sign": {"agree": 3, "disagree": 0}, "on_each_pair's_order": {"agree": 3, "disagree": 0}, "mean_difference": 3.85, "mean_absolute_difference_as_percent_of_the_mean_size": 21.5, "mean_absolute_difference_in_changes_between_members_as_percent_of_their_mean_size": 23.8}}}, {"quantity": "the mean static electronic polarisability, in Å³", "methods_and_checks": ["ωB97M-V without its VV10 term, in PySCF, with all electrons in x2c-TZVPPall and diffuse functions. The polarisability is the electronic part alone, from the dipole in small static fields. The check that follows covers only the members that are marked as within it. On 16 measured polarisabilities (of hydrides, halides, three metallocenes and OsO4), ωB97M-V is off by a mean of 0.31 Å³ (3.6%), which passes the limit of 6% that was set beforehand, as do its trends."], "members": [{"member": "CuF2", "ωB97M-V": 3.23}, {"member": "CuF(hfac)", "ωB97M-V": 14.5}, {"member": "Cu(hfac)2", "ωB97M-V": 25.9}]}]}